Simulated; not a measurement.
{"material": "amorphous SiO₂/largely crystalline HfO₂ with an oxide layer of 50% Sc and 50% Sr", "family": "dipole layers between amorphous silica and largely crystalline hafnia", "design": {"dopant": "Sr", "codopant": "Sc", "share": 50}, "added_cations_1e14_per_cm2": {"Sc": 3.63, "Sr": 3.63}, "method": "Learned potentials made this structure. NEP89 quenched the two films, and PET-MAD relaxed them, and then, with every mass set to 25 u, melted the middle of the stack at 5000 K, held it at 3200 K for 4.5 ps, cooled it to 1400 K in 9 ps and then to 100 K, and relaxed it. r²SCAN at 500 eV (PAW, Γ point, dipole correction) then relaxed it for up to 12 steps, towards 0.12 eV/Å. Atoms tagged 0 stayed where the potentials put them, and those tagged 2 moved as one body. The undoped stacks' and crystalline oxides' values were calculated beforehand in the DFT code, with the same PAW files. A threshold shift is the vacuum step of a blank, which is the same stack with a layer of HfO₂, less this stack's.", "check_against_measurements": "This method missed its check: for six elements, differences between mean shifts were 0.32 V off, where 0.25 was allowed and predicting no change gives 0.44. That supports a large change's direction, and not its size. The other quantities are unchecked. Measured with Sc alone, in other stacks: −0.05 V for a whole film of its oxide, with fixed charge taken out (Adachi et al., ECS Transactions 11(4), 157, 2007). Measured with Sr alone, in other stacks: the most negative of five caps of unknown dose (Kirsch et al., Applied Physics Letters, 2008), whose shifts were 0.25 to 0.6 V in size (Sivasubramani et al., VLSI Symposium 2007).", "limits": "There is no silicon channel, gate metal or fixed charge, and the layer was put at the interface by hand. The potentials have no explicit long-range electrostatics. PET-MAD's energies favour large dipoles more than r²SCAN's do, so it probably exaggerates differences between layers. The slab's free faces can set its gap. The melt's height is fixed by an assumed volume for each oxide, which the added thickness mostly repeats.", "note": "This is one small glass. Its step scatters from glass to glass by 0.6 to 1.2 V, depending on the layer, so only the mean of many is a prediction. A state's shares are as the DFT code divides it among the atoms, and another division would give other shares.", "zero_of_the_shifts": "The blank only adds HfO₂ to HfO₂, which should shift nothing, yet its vacuum step lies 0.26 ± 0.05 V from that of the stack with no layer, for an unknown cause. So the zero of these shifts is unsure by about that much, and those from the blank were mostly more negative than the measured ones.", "threshold_shift_of_all_cells_V": {"mean": -0.715, "standard_error": 0.079, "cells": 128, "mean_from_the_stack_with_no_layer": -0.45}, "r2SCAN": {"vacuum_step_hafnia_less_silica_eV": -1.685, "slab_gap_eV": 3.295, "highest_filled_state_shares": {"Si": 0.05, "O": 0.94, "Hf": 0.0, "Sr": 0.01, "Sc": 0.0}, "lowest_empty_state_shares": {"Si": 0.0, "O": 0.39, "Hf": 0.61, "Sr": 0.0, "Sc": 0.0}, "threshold_shift_V": -0.398, "largest_force_left_eV_per_angstrom": 0.104, "dopants": {"Sc": {"effective_coordination_number": 5.33, "oxygen_bond_angstrom": 2.095, "share_of_its_oxygens_on_Si": 0.32, "share_of_its_oxygens_on_Hf": 0.79}, "Sr": {"effective_coordination_number": 5.16, "oxygen_bond_angstrom": 2.514, "share_of_its_oxygens_on_Si": 0.83, "share_of_its_oxygens_on_Hf": 0.39}}, "Si_O_Si_bridges": 38, "oxygens_on_one_Si": 20, "O_O_bonds": 0}, "structure_from_the_learned_potentials": {"cell_angstrom": [10.5, 10.5, 29.0], "elements": "Si Si Si O O Si O Si O O O O O Si O Si O Si O O O Si O O Si O O O O O Si Si Si O Si Si O Si O O O O Si O Si O O O O O Si Si O O O Si Si O O O Si O O Si O O O O O O O O Hf O O O Hf O O O O O O O O O O O Hf Hf O O O O Hf O Hf Hf Hf Hf Hf O O O O Hf O Hf O Hf Hf O O O O Hf O O Hf O Hf Hf Hf O O Hf Hf O Hf Hf O O O O Hf O O O O O O O O O O O Sr Sc O Sr O O O O Sr O O Sr Sc Sc O Sc", "tags": "100000100111101010100010000011111100110000011010001111111110111101101000122212212212222111111221112121211212122211211122211221112212212111221221111111111111111111", "positions_angstrom": [[2.655, 9.663, 12.107], [4.351, 6.326, 8.894], [2.448, 8.462, 8.045], [2.838, 4.144, 6.205], [7.627, 9.33, 5.347], [5.653, 1.527, 7.795], [5.111, 0.772, 9.098], [7.677, 0.293, 6.042], [6.146, 0.677, 6.475], [7.576, 2.166, 12.124], [9.673, 5.185, 9.931], [4.118, 6.258, 10.466], [2.138, 8.11, 11.885], [7.079, 5.138, 6.148], [8.936, 1.37, 9.848], [1.261, 4.443, 6.455], [1.472, 6.086, 9.947], [0.442, 7.311, 6.396], [3.685, 10.06, 10.95], [1.574, 8.473, 6.662], [0.241, 3.421, 5.654], [9.214, 2.897, 5.97], [2.628, 9.634, 17.844], [8.537, 1.519, 5.311], [8.112, 7.9, 5.977], [5.745, 7.101, 8.736], [7.882, 7.853, 7.598], [10.353, 6.924, 7.847], [1.914, 4.892, 15.158], [10.277, 2.062, 11.874], [0.309, 5.698, 8.861], [8.836, 1.259, 11.482], [9.037, 6.279, 11.034], [10.248, 4.096, 13.95], [7.291, 6.694, 8.587], [4.309, 4.074, 6.884], [5.345, 8.306, 14.053], [1.465, 9.901, 16.677], [3.362, 9.729, 8.393], [4.557, 2.524, 7.196], [8.149, 4.062, 5.586], [8.451, 0.153, 7.46], [8.473, 1.536, 8.328], [8.778, 10.296, 12.026], [3.59, 0.382, 9.524], [7.405, 5.312, 7.739], [1.431, 8.514, 9.36], [3.285, 7.091, 7.96], [7.002, 2.208, 8.398], [9.685, 7.836, 5.543], [4.938, 9.895, 14.024], [0.768, 1.366, 13.008], [8.392, 5.881, 12.441], [2.045, 2.333, 13.29], [6.055, 2.518, 17.361], [7.3, 2.715, 16.255], [6.358, 1.953, 13.18], [2.598, 1.589, 9.623], [5.062, 2.889, 12.909], [4.376, 4.826, 8.318], [1.011, 5.121, 13.772], [3.411, 9.86, 13.514], [5.934, 0.359, 13.172], [1.251, 7.562, 10.648], [0.984, 4.418, 8.075], [1.282, 10.491, 12.23], [5.025, 0.091, 15.512], [9.368, 2.627, 7.568], [0.276, 10.232, 17.802], [7.318, 6.586, 5.413], [1.026, 5.926, 5.817], [5.529, 4.662, 5.958], [1.349, 9.597, 19.592], [3.919, 6.416, 21.866], [6.406, 1.17, 23.626], [3.919, 9.915, 21.868], [1.311, 3.029, 19.539], [6.448, 6.416, 21.669], [1.201, 6.412, 21.69], [0.34, 6.587, 14.012], [6.405, 4.667, 23.623], [3.607, 1.162, 23.686], [5.199, 1.276, 20.081], [8.846, 8.164, 23.689], [1.161, 4.662, 23.646], [6.406, 8.172, 23.619], [9.175, 2.909, 21.874], [8.249, 1.414, 16.66], [9.249, 1.032, 18.455], [4.314, 8.285, 18.097], [5.579, 8.172, 19.83], [6.845, 2.393, 14.727], [5.206, 6.338, 17.9], [6.448, 9.923, 21.665], [2.458, 6.413, 23.269], [7.922, 9.873, 18.246], [1.601, 6.255, 19.674], [6.295, 2.912, 19.524], [10.293, 1.161, 22.169], [6.862, 10.197, 16.506], [7.699, 9.914, 23.254], [0.802, 6.025, 17.885], [1.202, 9.914, 21.688], [10.252, 2.934, 18.097], [8.256, 4.017, 16.341], [2.457, 2.911, 23.269], [5.303, 4.6, 20.071], [10.29, 4.66, 22.172], [8.194, 9.201, 15.498], [7.699, 6.414, 23.256], [2.458, 9.913, 23.27], [9.175, 9.912, 21.872], [0.169, 8.152, 20.01], [2.156, 0.671, 15.987], [6.45, 2.912, 21.666], [9.338, 5.022, 18.062], [2.621, 2.031, 18.4], [2.542, 4.564, 19.676], [7.698, 2.91, 23.255], [3.606, 8.163, 23.685], [5.037, 4.665, 22.15], [3.535, 3.722, 13.923], [5.135, 6.822, 15.495], [1.203, 2.907, 21.687], [3.921, 2.914, 21.87], [6.44, 6.182, 19.422], [3.828, 1.337, 16.966], [8.179, 6.707, 18.452], [5.036, 8.167, 22.148], [5.038, 1.165, 22.149], [0.948, 8.7, 15.783], [1.162, 8.164, 23.646], [8.845, 4.66, 23.687], [10.437, 4.767, 19.976], [10.291, 8.163, 22.171], [3.375, 7.395, 16.417], [0.242, 1.041, 19.999], [9.573, 6.183, 16.221], [1.162, 1.165, 23.646], [8.848, 1.16, 23.688], [3.71, 2.804, 15.68], [9.176, 6.413, 21.877], [3.605, 4.665, 23.684], [4.598, 5.465, 14.16], [2.104, 4.831, 12.632], [2.777, 7.941, 19.566], [9.917, 9.093, 13.643], [8.794, 5.362, 14.499], [7.793, 1.492, 19.677], [1.638, 3.389, 10.625], [7.112, 6.353, 15.207], [10.195, 7.44, 11.195], [6.08, 8.312, 16.764], [10.477, 0.928, 14.313], [0.74, 2.662, 15.754], [5.16, 10.278, 18.0], [7.777, 6.8, 10.13], [5.692, 6.566, 12.1], [1.28, 6.722, 16.022], [6.438, 10.208, 19.634], [7.672, 4.37, 19.101], [8.054, 7.517, 16.567]]}, "structure_after_r2SCAN": {"cell_angstrom": [10.5, 10.5, 29.0], "elements": "Si Si Si O O Si O Si O O O O O Si O Si O Si O O O Si O O Si O O O O O Si Si Si O Si Si O Si O O O O Si O Si O O O O O Si Si O O O Si Si O O O Si O O Si O O O O O O O O Hf O O O Hf O O O O O O O O O O O Hf Hf O O O O Hf O Hf Hf Hf Hf Hf O O O O Hf O Hf O Hf Hf O O O O Hf O O Hf O Hf Hf Hf O O Hf Hf O Hf Hf O O O O Hf O O O O O O O O O O O Sr Sc O Sr O O O O Sr O O Sr Sc Sc O Sc", "tags": "100000100111101010100010000011111100110000011010001111111110111101101000122212212212222111111221112121211212122211211122211221112212212111221221111111111111111111", "positions_angstrom": [[2.828, 9.485, 12.079], [4.351, 6.326, 8.894], [2.448, 8.462, 8.045], [2.838, 4.144, 6.205], [7.627, 9.33, 5.347], [5.653, 1.527, 7.795], [5.161, 0.734, 9.09], [7.677, 0.293, 6.042], [6.146, 0.677, 6.475], [7.782, 1.97, 12.11], [9.689, 5.149, 9.902], [4.119, 6.251, 10.459], [2.234, 7.967, 11.856], [7.079, 5.138, 6.148], [9.012, 1.33, 9.808], [1.261, 4.443, 6.455], [1.5, 6.043, 9.919], [0.442, 7.311, 6.396], [3.839, 9.905, 10.92], [1.574, 8.473, 6.662], [0.241, 3.421, 5.654], [9.214, 2.897, 5.97], [2.965, 9.412, 17.689], [8.537, 1.519, 5.311], [8.112, 7.9, 5.977], [5.745, 7.101, 8.736], [7.882, 7.853, 7.598], [10.353, 6.924, 7.847], [2.15, 4.676, 15.054], [10.471, 1.89, 11.79], [0.315, 5.692, 8.848], [9.026, 1.095, 11.423], [9.083, 6.24, 11.008], [10.493, 3.931, 13.792], [7.291, 6.694, 8.587], [4.309, 4.074, 6.884], [5.589, 8.057, 13.993], [1.772, 9.686, 16.558], [3.362, 9.729, 8.393], [4.557, 2.524, 7.196], [8.149, 4.062, 5.586], [8.451, 0.153, 7.46], [8.473, 1.536, 8.328], [9.003, 10.107, 11.896], [3.67, 0.312, 9.558], [7.405, 5.312, 7.739], [1.444, 8.496, 9.364], [3.285, 7.091, 7.96], [7.002, 2.208, 8.398], [9.685, 7.836, 5.543], [5.155, 9.631, 13.952], [0.956, 1.215, 12.934], [8.497, 5.786, 12.416], [2.236, 2.164, 13.259], [6.371, 2.294, 17.267], [7.609, 2.478, 16.16], [6.565, 1.691, 13.132], [2.693, 1.516, 9.761], [5.28, 2.636, 12.876], [4.376, 4.826, 8.318], [1.268, 4.94, 13.658], [3.618, 9.596, 13.474], [6.132, 0.102, 13.083], [1.302, 7.508, 10.624], [0.984, 4.418, 8.075], [1.477, 10.334, 12.207], [5.25, -0.165, 15.431], [9.368, 2.627, 7.568], [0.601, 9.97, 17.708], [7.318, 6.586, 5.413], [1.026, 5.926, 5.817], [5.529, 4.662, 5.958], [1.698, 9.356, 19.472], [4.292, 6.161, 21.744], [6.779, 0.915, 23.503], [4.292, 9.661, 21.745], [1.639, 2.779, 19.425], [6.821, 6.162, 21.546], [1.574, 6.157, 21.567], [0.604, 6.4, 13.908], [6.778, 4.413, 23.5], [3.98, 0.907, 23.564], [5.55, 1.022, 19.97], [9.219, 7.909, 23.566], [1.534, 4.408, 23.523], [6.779, 7.918, 23.496], [9.548, 2.654, 21.752], [8.568, 1.197, 16.58], [9.582, 0.779, 18.338], [4.64, 8.067, 17.974], [5.91, 7.91, 19.711], [7.08, 2.053, 14.684], [5.56, 6.089, 17.745], [6.821, 9.668, 21.542], [2.831, 6.158, 23.146], [8.245, 9.611, 18.089], [1.939, 6.007, 19.536], [6.644, 2.655, 19.409], [10.666, 0.906, 22.046], [7.149, 9.999, 16.368], [8.072, 9.659, 23.131], [1.127, 5.775, 17.755], [1.576, 9.659, 21.566], [10.572, 2.683, 17.992], [8.57, 3.778, 16.199], [2.83, 2.657, 23.146], [5.645, 4.34, 19.95], [10.663, 4.406, 22.049], [8.458, 8.988, 15.372], [8.072, 6.159, 23.133], [2.83, 9.658, 23.147], [9.548, 9.657, 21.75], [0.517, 7.918, 19.888], [2.402, 0.498, 15.891], [6.823, 2.657, 21.544], [9.657, 4.794, 17.939], [2.95, 1.742, 18.358], [2.871, 4.319, 19.541], [8.071, 2.656, 23.132], [3.979, 7.908, 23.563], [5.41, 4.411, 22.027], [3.772, 3.504, 13.86], [5.437, 6.543, 15.448], [1.576, 2.653, 21.564], [4.294, 2.66, 21.748], [6.761, 5.925, 19.294], [4.109, 1.101, 16.862], [8.508, 6.465, 18.376], [5.409, 7.912, 22.025], [5.411, 0.911, 22.026], [1.253, 8.499, 15.651], [1.535, 7.91, 23.524], [9.218, 4.406, 23.564], [10.778, 4.534, 19.856], [10.664, 7.909, 22.048], [3.668, 7.147, 16.349], [0.571, 0.792, 19.895], [9.864, 5.992, 16.132], [1.535, 0.91, 23.523], [9.221, 0.905, 23.565], [3.971, 2.612, 15.627], [9.549, 6.158, 21.754], [3.978, 4.41, 23.561], [4.865, 5.227, 14.092], [2.387, 4.658, 12.542], [3.108, 7.707, 19.438], [10.127, 8.924, 13.555], [9.058, 5.204, 14.403], [8.132, 1.22, 19.562], [1.676, 3.356, 10.548], [7.405, 6.123, 15.197], [10.248, 7.389, 11.179], [6.378, 8.108, 16.659], [10.642, 0.785, 14.23], [0.964, 2.481, 15.64], [5.486, 10.056, 17.902], [7.807, 6.77, 10.125], [5.785, 6.409, 12.017], [1.579, 6.519, 15.906], [6.788, 9.946, 19.502], [8.003, 4.112, 18.962], [8.361, 7.338, 16.518]]}, "run_times": ["melt and quench of 2 cells with the learned potential PET-MAD, 64 runs (162 atoms): 1,805 to 4,701 s each on 4 vCPUs (AMD EPYC, Intel Xeon).", "r²SCAN relaxation, 128 runs (162 atoms): 118 to 1,779 s each on 16 vCPUs (AMD EPYC, Intel Xeon).", "HSE06 single point, 4 runs (162 atoms): 430 to 992 s each on 16 vCPUs (AMD EPYC, Intel Xeon)."]}